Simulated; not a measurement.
{"formula": "Nb4Cr2C3P3", "space_group": "C2/c", "property": "magnetic ground state among collinear orders", "method": {"name": "r²SCAN", "program": "dft", "known_error": "On metals of V to Ni other than oxides and halides in our tests, it told rightly whether a magnet has a net moment or is an antiferromagnet in 82 of 96, made strong magnets' net moments 14% too large on average, and gave moments to 13 of 22 that have no magnetic order. Its competing phases and elements may have used any of our builds. Put on one zero, their energies agreed within 0.13 meV per atom in nine of ten, but about one magnetic run in fifty ended in another state."}, "notes": ["The moments are spins alone, and a site's is that within a sphere whose radius is about 0.4 of its atom's shortest bond.", "A label such as Nb2 counts that element's sites, in the structure's order.", "The polarisation is averaged over about 0.1 eV.", "Moments that are too large can reverse the polarisation's sign, as they do in iron.", "r²SCAN puts the magnetic metals Cr, Fe and Co too low in energy beside many of their compounds, so one that has been made can seem unstable, most of all where that element is among its competing phases.", "In our tests r²SCAN made most magnetic metals' net moments too large, a few by over half. A weak moment can be several times too large, and even a large one may not be real."], "caution": "Some of these results are doubtful; see the notes after them.", "structure": {"cell": {"a": 9.681, "b": 5.588, "c": 11.882, "beta": 105.88}, "sites": [["Nb", "8f", 0.1172, 0.09, 0.1016], ["Nb", "8f", 0.219, 0.0806, 0.3986], ["Cr", "8f", 0.0483, 0.4175, 0.9004], ["C", "4c", 0.25, 0.25, 0], ["C", "8f", 0.0817, 0.2556, 0.4999], ["P", "4e", 0, 0.894, 0.25], ["P", "8f", 0.1542, 0.429, 0.2495]], "relaxed_in": "r²SCAN", "starting_structure": "a calculated one from the Open Quantum Materials Database"}, "values": {"magnetic_order": "ferromagnetic", "kind_of_order_is_decided_in_this_method": true, "net_moment_μB_per_formula_unit": 4.35, "magnetisation_T": 0.33, "site_moments_μB": {"Nb2": -0.03, "Cr": 2.14, "C2": -0.05, "P1": -0.05, "P2": -0.05}, "spin_polarisation_at_fermi_level_percent": 33, "list_of_orders": [{"order": "parallel spins", "energy_meV_per_magnetic_atom": 0}, {"order": "spins opposed in all of the Cr–Cr pairs at 2.92 Å, none at 3.44 Å and none at 4.39 Å", "energy_meV_per_magnetic_atom": 11.3}, {"order": "spins opposed in none of the Cr–Cr pairs at 2.92 Å, none at 3.44 Å and half at 4.39 Å", "energy_meV_per_magnetic_atom": 13.3}, {"order": "spins opposed in half of the Cr–Cr pairs at 2.92 Å, none at 3.44 Å and none at 4.39 Å", "energy_meV_per_magnetic_atom": 13.3}]}, "ground_state": {"method": "r²SCAN", "program": "dft", "energy_above_hull_meV_per_atom": 65}, "notes_on_the_results": {"notes": ["By their coarse meshes of k-points, the list's energies can be several meV off.", "This is the lowest state found from 14 collinear starts. The list's distances and energies, per Cr, are from rougher runs with fewer k-points, on the structure relaxed from parallel spins. With the two compared states relaxed and with the full k-points, the best other state lies 5.0 meV per Cr higher. The list leaves out further states, from +22 up."]}}